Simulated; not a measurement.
{"formula": "La4Pt3Ga", "space_group": "Pmm2", "property": "electric field gradients and quadrupole couplings", "method": {"name": "r²SCAN", "program": "dft", "known_error": "These runs use's own PAW data, which differ from the ground state's."}, "notes": ["The gradients are for atoms at rest. Vzz is the tensor's principal value of largest size. A coupling is the size of eQVzz/h, for the isotope's tabulated quadrupole moment Q (Stone, IAEA, INDC(NDS)-0833, 2021). A site's number counts its element's sites in the structure's order.", "Spin–orbit coupling is left out, which can move the gradients at and beside Pt. In our tests it moved some heavy elements' by next to nothing, and Bi's in Bi₂Se₃ by over half."], "caution": "Some of these results are doubtful; see the notes after them.", "values": {"sites": {"La1": {"Vzz_1e21_V_per_m2": 3.31, "asymmetry": 0.44, "isotope": "139La", "quadrupole_coupling_size_MHz": 16.5, "highest_NQR_line_MHz": 3.46}, "La2": {"Vzz_1e21_V_per_m2": 0.88, "asymmetry": 0.94, "isotope": "139La", "quadrupole_coupling_size_MHz": 4.39, "highest_NQR_line_MHz": 0.851}, "La3": {"Vzz_1e21_V_per_m2": 2.41, "asymmetry": 0.4, "isotope": "139La", "quadrupole_coupling_size_MHz": 12.0, "highest_NQR_line_MHz": 2.52}, "La4": {"Vzz_1e21_V_per_m2": 4.36, "asymmetry": 0.01, "isotope": "139La", "quadrupole_coupling_size_MHz": 21.7, "highest_NQR_line_MHz": 4.65}, "Pt1": {"Vzz_1e21_V_per_m2": 13.4, "asymmetry": 0.52, "Vzz_axis": "along a"}, "Pt2": {"Vzz_1e21_V_per_m2": 13.7, "asymmetry": 0.39, "Vzz_axis": "along a"}, "Pt3": {"Vzz_1e21_V_per_m2": 34.8, "asymmetry": 0.1, "Vzz_axis": "along a"}, "Ga": {"Vzz_1e21_V_per_m2": 3.68, "asymmetry": 0.8, "isotope": "69Ga", "quadrupole_coupling_size_MHz": 15.2, "highest_NQR_line_MHz": 8.39}}}, "structure": {"cell": {"a": 4.019, "b": 4.532, "c": 11.409}, "sites": [["La", "1a", 0, 0, 0], ["La", "1b", 0, 0.5, 0.2836], ["La", "1c", 0.5, 0, 0.5049], ["La", "1d", 0.5, 0.5, 0.7668], ["Pt", "1a", 0, 0, 0.7301], ["Pt", "1b", 0, 0.5, 0.5486], ["Pt", "1c", 0.5, 0, 0.2164], ["Ga", "1d", 0.5, 0.5, 0.0685]], "relaxed_in": "r²SCAN", "starting_structure": "a calculated one from the Alexandria database"}, "ground_state": {"method": "r²SCAN", "program": "dft", "energy_above_hull_meV_per_atom": 27, "magnetic_order": "none"}, "notes_on_the_results": {"notes": ["By Löwdin's projections in the DFT code, Pt1's d orbitals hold 9.02 electrons, and dxy + dx²−y² − (dxz + dyz)/2 − dz² is −0.03, with z along the axis of Vzz; Pt2's d orbitals hold 9.01 electrons, and dxy + dx²−y² − (dxz + dyz)/2 − dz² is −0.02, with z along the axis of Vzz; Pt3's d orbitals hold 8.97 electrons, and dxy + dx²−y² − (dxz + dyz)/2 − dz² is −0.05, with z along the axis of Vzz. These counts move charge from anions to cations, so they compare only between sites with like neighbours, and to about 0.03 electron. A positive imbalance makes Vzz more positive, but uneven p orbitals, which aren't counted, often outweigh it.", "The gradient at Pt1, Pt2 and Pt3 is what is left of large parts that cancel.", "At La1, La2, La3, La4 and Ga, a coarser mesh of k-points may change the gradient by up to a quarter, or by 0.04 × 10²¹ V/m² where it is small.", "We haven't compared a gradient at Pt1, Pt2 and Pt3 with measurement, so the known error doesn't cover it.", "Where the asymmetry is near 1, Vzz's sign and axis say little."]}, "run_times": {"this_property": ["r²SCAN single point with electric field gradients (8 atoms, 1,820 k-points): 75 s on 16 vCPUs (Intel Xeon).", "r²SCAN single point with electric field gradients on a coarser k-mesh as a check (8 atoms, 880 k-points): 90 s on 4 vCPUs (Intel Xeon).", "r²SCAN single point (8 atoms, 432 k-points): 65 s on 4 vCPUs (AMD EPYC).", "Together these used 30 vCPU-minutes."]}}